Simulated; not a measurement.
{"formula": "NiCr3O6", "space_group": "R3", "property": "band gap", "method": {"name": "HSE06, without phonons or spin–orbit coupling", "program": "dft", "known_error": "In our tests on 44 magnetic insulators of 3d metals, HSE06 missed the measured gap, mostly an edge of absorption, by 0.7 eV on average, and was usually too wide."}, "notes": ["Whether the gap is direct is judged in the zone of the magnetic cell, which is twice as large as the crystal's primitive cell and folds its bands.", "HSE06 can hold up moments and open a false gap in a compound that is really a metal, as many with one d electron or a mixed valence are.", "The remaining notes are on the crystal's structure and ground state.", "r²SCAN+U can choose the wrong magnetic order, or give one to a crystal that really has none."], "structure": {"cell": {"a": 4.963, "c": 13.532}, "sites": [["Ni", "3a", 0, 0, 0], ["Cr", "3a", 0, 0, 0.1998], ["Cr", "3a", 0, 0, 0.5057], ["Cr", "3a", 0, 0, 0.7035], ["O", "9b", 0.0028, 0.6844, 0.1069], ["O", "9b", 0.0428, 0.3634, 0.2695]], "relaxed_in": "r²SCAN+U (U = 2.4 eV on Ni and 1 eV on Cr)", "starting_structure": "a calculated one from the Open Quantum Materials Database"}, "values": {"band_gap_eV": 1.53, "gap_type": "indirect", "least_direct_gap_eV": 1.62, "sizes_of_the_largest_moments_within_atomic_spheres_μB": {"Cr": 2.42, "Ni": 1.68}}, "ground_state": {"method": "r²SCAN+U", "program": "dft", "energy_above_hull_meV_per_atom": 28, "band_gap_eV": 0.21, "magnetic_order": "antiferromagnetic"}, "run_times": {"this_property": ["HSE06 single point with band energies, 2 runs (20 atoms, 49 k-points, spin-polarised): 72 s (bands at 3 k-points) and 75 s (bands at 4 k-points) on 16 vCPUs (AMD EPYC)."]}}